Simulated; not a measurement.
{"formula": "LiVCl3", "space_group": "C2/m", "property": "orbital make-up of the electronic states", "method": {"name": "r²SCAN+U (U = 1 eV on V), with Löwdin's projections of the states", "program": "our DFT code", "known_error": "In our tests on eleven compounds of Cr to Ni, VASP's U, which acts on other orbitals than our DFT code's, gave the d states 1 to 9 points more of the valence edge, in one made the lowest empty state another band's, and moved the d states' centre up by up to 0.4 eV and the anion's p down by up to 0.6 in the five where those were compared, while another choice of orbitals often changes a share by 10 to 60% of itself."}, "notes": ["Our DFT code projects the states on free atoms' orbitals, made orthogonal by Löwdin's method, and our own script averages over energy, so counts and shares are approximate.", "A shell's centre is the mean energy of the middle 80% of its filled states, over all its element's atoms, and its marks are the means around their 10% and 90% points. Its count includes its share of the bonds, so a formally empty shell has one too.", "Energies are from the valence-band top, and states are counted down to −17 eV. A shell may have gaps between its marks, so its centre is a mean and needn't be a level. Weight in a distant band can pull a mark far out, and the centre too.", "The U lowers the filled states of the shell that it acts on and raises the empty ones, so these figures depend on its size.", "The shares of the highest filled and the lowest empty state are means over any states that are degenerate with them. Those within 0.3 eV can differ, since a flatter band nearby can outweigh that state.", "The rest of the states lies in shells that aren't named, such as most elements' outer s, or in no orbital, as between the atoms. Most metals' empty p shells aren't projected on, so their neighbours' counts and shares take in part of that weight.", "The remaining notes are on the crystal's structure and ground state.", "In our tests on five chlorides and bromides, the gap in r²SCAN with a U was up to 1.5 eV too narrow.", "r²SCAN+U can choose the wrong magnetic order, or give one to a crystal that really has none."], "values": {"filled_shells": {"V 3d": {"electrons_per_atom": 3.6, "centre_eV": -0.8, "lower_mark_eV": -4.2, "upper_mark_eV": 0.0}, "Cl 3p": {"electrons_per_atom": 5.6, "centre_eV": -3.67, "lower_mark_eV": -4.9, "upper_mark_eV": -2.6}}, "shares_within_0.3_eV_of_the_valence_band_top_percent": {"V 3d": 88, "Cl 3p": 10, "the rest": 1}, "shares_within_0.3_eV_of_the_conduction_band_bottom_percent": {"V 3d": 81, "Cl 3p": 12, "the rest": 7}, "shares_of_the_highest_filled_state_percent": {"V 3d": 85, "Cl 3p": 15, "the rest": 1}, "shares_of_the_lowest_empty_state_percent": {"V 3d": 80, "Cl 3p": 9, "the rest": 10}}, "structure": {"cell": {"a": 6.422, "b": 11.018, "c": 6.511, "beta": 112.88}, "sites": [["Li", "4i", 0.1458, 0, 0.3456], ["V", "4g", 0, 0.3312, 0], ["Cl", "4i", 0.2579, 0, 0.7552], ["Cl", "8j", 0.2305, 0.3238, 0.7675]], "relaxed_in": "r²SCAN+U (U = 1 eV on V)", "starting_structure": "a calculated one from the Alexandria database"}, "ground_state": {"method": "r²SCAN+U", "program": "our DFT code", "energy_above_hull_meV_per_atom": 23, "magnetic_order": "antiferromagnetic"}, "run_times": {"this_property": ["Our DFT code, r²SCAN+U single point with density of states (10 atoms, 5×5×5 k-mesh, 1,210-point k-mesh for the density of states, spin-polarised): 2.1 min on 16 vCPUs (Intel Xeon)."]}}